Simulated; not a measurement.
{"formula": "Ca2Fe2As2N", "space_group": "C2/m", "property": "magnetic ground state among collinear orders", "method": {"name": "r²SCAN", "program": "dft", "known_error": "On insulators without a U in our tests, it told rightly whether a magnet has a net moment or is an antiferromagnet in 124 of 135, missed measured ordered moments by 0.4 μB on average, and gave an order to 9 of 22 that really have none. Its competing phases and elements may have used any of our builds. Put on one zero, their energies agreed within 0.13 meV per atom in nine of ten, but about one magnetic run in fifty ended in another state."}, "notes": ["The moments are spins alone, and a site's is that within a sphere whose radius is about 0.4 of its atom's shortest bond.", "r²SCAN's large moments can open a gap in a chalcogenide or pnictide of Fe, Co or Ni that is really a metal, as FeSe is, though a real gap may also be over twice as wide."], "caution": "Some of these results are doubtful; see the notes after them.", "structure": {"cell": {"a": 11.124, "b": 3.803, "c": 6.901, "beta": 121.65}, "sites": [["Ca", "4i", 0.4493, 0, 0.7137], ["Fe", "4i", 0.1835, 0, 0.0662], ["As", "4i", 0.1803, 0, 0.7079], ["N", "2a", 0, 0, 0]], "relaxed_in": "r²SCAN", "starting_structure": "a calculated one from the Alexandria database"}, "values": {"magnetic_order": "antiferromagnetic", "kind_of_order_is_decided_in_this_method": true, "net_moment_μB_per_formula_unit": 0.0, "site_moments_μB": {"Fe": [2.68, -2.68]}, "list_of_orders": [{"order": "the ground state's order (spins opposed in half of the Fe–Fe pairs at 2.84 Å, all at 3.69 Å and all at 6.42 Å)", "energy_meV_per_magnetic_atom": -478}, {"order": "spins opposed in half of the Fe–Fe pairs at 2.84 Å, all at 3.69 Å and none at 6.42 Å", "energy_meV_per_magnetic_atom": -457}, {"order": "spins opposed in all of the Fe–Fe pairs at 2.84 Å, all at 3.69 Å and all at 6.42 Å", "energy_meV_per_magnetic_atom": -320}, {"order": "spins opposed in none of the Fe–Fe pairs at 2.84 Å, all at 3.69 Å and all at 6.42 Å", "energy_meV_per_magnetic_atom": -293}, {"order": "parallel spins", "energy_meV_per_magnetic_atom": 0}]}, "ground_state": {"method": "r²SCAN", "program": "dft", "energy_above_hull_meV_per_atom": 0}, "notes_on_the_results": {"notes": ["By their coarse meshes of k-points, the list's energies can be several meV off.", "Spins are opposed in half of the Fe–Fe pairs at 2.84 Å and in all at 3.69 Å. The pairs that N bridges at over 140° are Fe–N–Fe at 3.69 Å (180°), all opposed.", "This is the lowest state found from 28 collinear starts. The list's distances and energies, per Fe, are from rougher runs with fewer k-points, on one structure close to the final one. With the two compared states relaxed and with the full k-points, this state lies 404 meV per Fe below parallel spins. The list leaves out further states, from −184 up. In the list, the states at −457, −320, −293 and 0 are metals.", "In its magnetic order, a distortion shifts atoms by up to 0.04 Å, which is averaged out in the structure that is given."]}}